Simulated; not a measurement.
{"formula": "Sc2S3", "space_group": "R-3m", "property": "relaxed structure and formation energy", "method": {"name": "r²SCAN+rVV10", "program": "dft", "known_error": "On layered crystals in our tests, it missed measured formation enthalpies by 0.08 eV per atom and volumes by 1.9% on average. Its competing phases and elements may have used any of our builds. Put on one zero, their energies agreed within 0.13 meV per atom in nine of ten, but about one magnetic run in fifty ended in another state."}, "notes": ["A learned potential took the relaxation's first steps, and DFT finished it. No distortion of lower symmetry was looked for, except any that an order of spins or orbitals brings, so the crystal may be unstable against one.", "The hull is built from a list of measured and predicted phases of these elements, in the same method. Most of those were relaxed by a learned potential and then loosely by DFT, which in a few left the potential's cell as it was.", "In our tests the cohesive energies of 22 transition metals missed by 0.4 eV per atom on average, and a compound carries its elements' errors in proportion.", "A label such as S1 counts that element's sites, in the structure's order.", "The gap in r²SCAN+rVV10 is typically 20 to 30% too narrow, by our tests."], "caution": "Some of these results are doubtful; see the notes after them.", "structure": {"cell": {"a": 3.714, "c": 28.242}, "sites": [["Sc", "6c", 0, 0, 0.2733], ["S", "3a", 0, 0, 0], ["S", "6c", 0, 0, 0.4366]], "relaxed_in": "r²SCAN+rVV10", "before_relaxation": {"source": "a calculated one from the Open Quantum Materials Database", "space_group": "R-3m", "cell": {"a": 3.725, "c": 28.39}, "sites": [["Sc", "6c", 0, 0, 0.2732], ["S", "3a", 0, 0, 0], ["S", "6c", 0, 0, 0.4367]]}}, "values": {"formation_energy_eV_per_atom": -2.125, "energy_above_hull_meV_per_atom": 90, "cohesive_energy_eV_per_atom": 5.66, "band_gap_eV": 2.0, "gap_is_direct": false, "least_direct_gap_eV": 2.54, "density_g_per_cm3": 2.75, "volume_Å3_per_atom": 22.5, "magnetic_order": "none", "dimensions_of_bonding": 2, "is_polar": false, "nearest_neighbours_Å": {"Sc–S": 2.47}, "neighbours": {"Sc": "6 S (3 at 2.47 and 3 at 2.73 Å) [ScS₆ octahedron, uneven bonds, angles 86 to 98°]", "S1": "6 Sc at 2.73 Å", "S2": "3 Sc at 2.47 Å"}, "shortest_distances_of_other_pairs_Å": {"Sc–Sc": 3.71}, "lowest_mixture_of_other_formulas": [{"formula": "Sc5S7", "space_group": "C2/m", "share_of_atoms": 0.96, "formation_energy_eV_per_atom": -2.19, "structure_is_by_analogy": true}, {"formula": "S", "share_of_atoms": 0.04}], "energy_above_that_mixture_meV_per_atom": -22}, "measured": ["Measured on Sc2S3 (Fddd): band gap 2.8 eV.", "Measured on Sc2S3 (Fddd): band gap 2.78 eV.", "Measured on Sc2S3 (Fddd): band gap 2.53 eV (powder, diffuse reflection spectroscopy).", "Measured on Sc2S3 (Fddd): cohesive energy 5.71 eV per atom (heats of formation).", "Measured on Sc2S3 (orthorhombic, Fddd): density 2.91 g/cm³ (298 K).", "Measured on Sc2S3 (orthorhombic, Fddd): density 2.96 g/cm³ (powder, x-ray diffraction).", "Measured on Sc2S3 (Fddd): formation enthalpy -1171.5 kJ/mol (298 K).", "Measured on Sc2S3 (Fddd): formation enthalpy -1171.5 kJ/mol, or -2.4284 eV/atom (298 K)."], "notes_on_the_results": {"notes": ["In a separate calculation of its elastic constants at 0 K, a strain lowered the structure's energy, so it came out mechanically unstable. These values are for it undistorted.", "Through its 6 S, Sc shares edges with 9 Sc, and corners with 3 Sc (Sc–S–Sc 180°).", "The strongest bonds, judged by their lengths, form layers, and the shortest contact between those is S–S at 3.58 Å.", "The formation energy is relative to hcp Sc (ferromagnetic in r²SCAN+rVV10, unlike the real metal; the moments lower that metal by about 40 meV per Sc atom) and orthorhombic S₈.", "The crystal lies 90 meV per atom above another structure of this formula, one from the Materials Project in space group Fddd. That structure has a formation energy of −2.215 eV per atom and 21.1 Å³ per atom, and is listed with 20 atoms in its primitive cell. On its own mesh of k-points, that structure's gap is 1.3 eV in r²SCAN+rVV10. The Materials Project or the COD lists a sample in that space group.", "No moments survive from a start with parallel spins.", "The band gap is indirect, from a point near k = (0.08, 0.08, 0) to the zone-boundary point k = (0, 0.5, 1). The least direct gap lies at a point near k = (0, 0.16, 0.05). Here k is in the reciprocal axes of the conventional cell."]}, "run_times": {"relaxation_and_ground_state": ["The learned potential PET-MAD, first guess at the structure, which DFT may not use (5 atoms): 19 s on 4 vCPUs (AMD EPYC).", "r²SCAN+rVV10 single point (5 atoms, 100 k-points, spin-polarised): 4 s on 4 vCPUs (Intel Xeon).", "r²SCAN+rVV10 relaxation (5 atoms, 100 k-points, 6 steps): 6 s on 4 vCPUs (Intel Xeon).", "r²SCAN+rVV10 relaxation (5 atoms, 432 k-points, 2 steps): 3 s on 16 vCPUs (Intel Xeon).", "r²SCAN+rVV10 single point with band energies, 2 runs (5 atoms, 100 k-points): 6 s (bands at 55 k-points) and 16 s (bands at 81 k-points) on 4 vCPUs (Intel Xeon).", "Together these used 4.2 vCPU-minutes."]}}